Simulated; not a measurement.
{"formula": "ZrTaCr", "space_group": "Imma", "property": "electric field gradients and quadrupole couplings", "method": {"name": "r²SCAN", "program": "dft", "known_error": "In our tests on 74 crystals, none a known magnet or with a U, 83 quadrupole couplings lay typically 10% from the measured ones, but small ones can be far off, and in four salts with nearly degenerate d orbitals Fe's Mössbauer splittings were mostly 1.6 to 3 times too large."}, "notes": ["The gradients are for atoms at rest. Vzz is the tensor's principal value of largest size. A coupling is the size of eQVzz/h, for the isotope's tabulated quadrupole moment Q (Stone, IAEA, INDC(NDS)-0833, 2021).", "Spin–orbit coupling is left out, which can move the gradients at and beside Ta. In our tests it moved some heavy elements' by next to nothing, and Bi's in Bi₂Se₃ by over half.", "The gradients are those of the magnetic state, whose order, uneven filling of the orbitals or slight distortion can give a site a gradient or an asymmetry that the structure's symmetry forbids. Where it makes a site's atoms differ, the largest is given. An NQR line leaves out the hyperfine field of that order, which would split it.", "The remaining notes are on the crystal's structure and ground state.", "r²SCAN puts the magnetic metals Cr, Fe and Co too low in energy beside many of their compounds, so one that has been made can seem unstable, most of all where that element is among its competing phases.", "r²SCAN can give a metal moments that are too large, or that the real one lacks, and can choose the wrong order."], "caution": "Some of these results are doubtful; see the notes after them.", "structure": {"cell": {"a": 5.283, "b": 5.545, "c": 7.52}, "sites": [["Zr", "4e", 0, 0.25, 0.6252], ["Ta", "4a", 0, 0, 0], ["Cr", "4c", 0.25, 0.25, 0.25]], "relaxed_in": "r²SCAN", "starting_structure": "a guess, made by putting other elements into a known structure and scaling its cell"}, "values": {"sites": {"Zr": {"Vzz_1e21_V_per_m2": -2.41, "asymmetry": 0.74, "isotope": "91Zr", "quadrupole_coupling_size_MHz": 10.2, "highest_NQR_line_MHz": 2.83}, "Ta": {"Vzz_1e21_V_per_m2": -4.99, "asymmetry": 0.12, "isotope": "181Ta", "quadrupole_coupling_size_MHz": 382, "highest_NQR_line_MHz": 81.8}, "Cr": {"Vzz_1e21_V_per_m2": -1.35, "asymmetry": 0.01, "Vzz_axis": "at 12° to its shortest bond (to Cr)", "isotope": "53Cr", "quadrupole_coupling_size_MHz": 4.89, "highest_NQR_line_MHz": 2.45}}}, "ground_state": {"method": "r²SCAN", "program": "dft", "energy_above_hull_meV_per_atom": 81, "magnetic_order": "antiferromagnetic"}, "notes_on_the_results": {"notes": ["Among the atoms of Cr, Vzz lies along 2 different directions.", "By Löwdin's projections, Cr's d orbitals hold 5.04 electrons, and dxy + dx²−y² − (dxz + dyz)/2 − dz² is −0.07, with z along the axis of Vzz. These counts move charge from anions to cations, so they compare only between sites with like neighbours, and to about 0.03 electron. A positive imbalance makes Vzz more positive, but uneven p orbitals, which aren't counted, often outweigh it.", "At Zr and Ta, a coarser mesh of k-points may change the gradient by up to a quarter, or by 0.04 × 10²¹ V/m² where it is small."]}, "run_times": {"this_property": ["r²SCAN single point with electric field gradients, 2 runs (6 atoms, spin-polarised): 71 s (12×12×12 k-mesh) and 2.1 min (3,888 k-points) on 16 vCPUs (AMD EPYC).", "r²SCAN single point (6 atoms, 800 k-points, spin-polarised): 34 s on 16 vCPUs (AMD EPYC).", "Together these used 62 vCPU-minutes."]}}